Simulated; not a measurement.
{"material": "amorphous SiO₂/largely crystalline HfO₂ with an oxide layer of 50% Ga and 50% Y", "family": "dipole layers between amorphous silica and largely crystalline hafnia", "design": {"dopant": "Ga", "codopant": "Y", "share": 50}, "added_cations_1e14_per_cm2": {"Ga": 3.63, "Y": 3.63}, "method": "Learned potentials made this structure. NEP89 quenched the two films, and PET-MAD relaxed them, and then, with every mass set to 25 u, melted the middle of the stack at 5000 K, held it at 3200 K for 4.5 ps, cooled it to 1400 K in 9 ps and then to 100 K, and relaxed it. r²SCAN at 500 eV (PAW, Γ point, dipole correction) then relaxed it for up to 12 steps, towards 0.12 eV/Å. Atoms tagged 0 stayed where the potentials put them, and those tagged 2 moved as one body. The undoped stacks' and crystalline oxides' values were calculated beforehand in the DFT code, with the same PAW files. A threshold shift is the vacuum step of a blank, which is the same stack with a layer of HfO₂, less this stack's.", "check_against_measurements": "This method missed its check: for six elements, differences between mean shifts were 0.32 V off, where 0.25 was allowed and predicting no change gives 0.44. That supports a large change's direction, and not its size. The other quantities are unchecked. No measured shift was compared for Ga. Measured with Y alone, in other stacks: −0.14 V for 0.1 nm of its oxide, and −0.22 V for 0.7 nm (Zheng et al., IEEE Transactions on Electron Devices, 2022).", "limits": "There is no silicon channel, gate metal or fixed charge, and the layer was put at the interface by hand. The potentials have no explicit long-range electrostatics. PET-MAD's energies favour large dipoles more than r²SCAN's do, so it probably exaggerates differences between layers. The slab's free faces can set its gap. The melt's height is fixed by an assumed volume for each oxide, which the added thickness mostly repeats.", "note": "This is one small glass. Its step scatters from glass to glass by 0.6 to 1.2 V, depending on the layer, so only the mean of many is a prediction. A state's shares are as the DFT code divides it among the atoms, and another division would give other shares.", "zero_of_the_shifts": "The blank only adds HfO₂ to HfO₂, which should shift nothing, yet its vacuum step lies 0.26 ± 0.05 V from that of the stack with no layer, for an unknown cause. So the zero of these shifts is unsure by about that much, and those from the blank were mostly more negative than the measured ones. This layer's mean shift is negative from the blank and positive from the stack with no layer, so the calculation doesn't show which way it moves a threshold.", "threshold_shift_of_all_cells_V": {"mean": -0.249, "standard_error": 0.071, "cells": 126, "mean_from_the_stack_with_no_layer": 0.009}, "r2SCAN": {"vacuum_step_hafnia_less_silica_eV": -0.997, "slab_gap_eV": 3.713, "highest_filled_state_shares": {"O": 0.94, "Si": 0.0, "Hf": 0.05, "Ga": 0.0, "Y": 0.01}, "lowest_empty_state_shares": {"O": 0.57, "Si": 0.06, "Hf": 0.19, "Ga": 0.12, "Y": 0.07}, "threshold_shift_V": -0.431, "largest_force_left_eV_per_angstrom": 0.111, "dopants": {"Ga": {"effective_coordination_number": 3.93, "oxygen_bond_angstrom": 1.858, "share_of_its_oxygens_on_Si": 0.5, "share_of_its_oxygens_on_Hf": 0.56}, "Y": {"effective_coordination_number": 5.13, "oxygen_bond_angstrom": 2.281, "share_of_its_oxygens_on_Si": 0.45, "share_of_its_oxygens_on_Hf": 0.6}}, "Si_O_Si_bridges": 41, "oxygens_on_one_Si": 14, "O_O_bonds": 0}, "structure_from_the_learned_potentials": {"cell_angstrom": [10.5, 10.5, 29.0], "elements": "O Si Si Si O O O Si O O O Si Si O Si O Si Si Si O Si O O Si O O O Si Si O O O O O Si O O Si O O Si O O O O Si O O Si O O O O Si O Si O O O Si Si O O Si O O O O O O O O O O O O O O O Hf O O O Hf O O O Hf O O Hf O Hf O O O O Hf O O O Hf O O Hf O O Hf Hf Hf O O O Hf O Hf O O O O O Hf Hf Hf Hf O O O Hf Hf O O Hf O O O Hf Hf Hf O Hf O O O Ga Ga Y O O Y O O Ga O O O O O O O O Ga Y Y", "tags": "00111100000110111001000110100110001110100111110011010100111110001101111012212111111212121221211121122221122121122121221212122111122212221121222111111111111111111111", "positions_angstrom": [[3.377, 3.662, 5.954], [4.443, 4.417, 6.937], [7.168, 6.564, 9.165], [3.904, 0.702, 12.435], [6.469, 3.763, 12.782], [2.408, 7.448, 11.859], [4.053, 10.207, 8.402], [3.452, 9.07, 7.399], [10.32, 10.194, 5.767], [0.429, 7.787, 7.05], [9.6, 4.135, 7.265], [5.788, 6.735, 13.698], [4.791, 9.725, 9.823], [0.727, 4.237, 5.31], [5.806, 2.542, 13.692], [0.85, 9.63, 11.924], [0.936, 8.092, 11.454], [1.226, 7.245, 8.399], [0.24, 4.218, 8.384], [0.172, 2.671, 11.958], [5.361, 7.169, 6.882], [0.87, 9.965, 8.222], [9.397, 2.346, 5.276], [0.781, 6.665, 15.415], [0.887, 1.33, 9.955], [4.699, 8.564, 6.495], [7.971, 3.064, 10.822], [9.644, 3.925, 5.678], [10.428, 0.563, 8.897], [4.362, 8.214, 10.179], [9.08, 10.355, 9.506], [4.219, 6.012, 6.815], [7.773, 5.666, 7.909], [6.551, 6.678, 5.89], [1.559, 2.205, 11.123], [4.182, 4.624, 16.781], [10.162, 3.954, 9.845], [0.819, 9.331, 6.722], [5.524, 9.824, 16.541], [2.749, 7.837, 8.237], [1.814, 3.294, 6.156], [9.244, 4.592, 12.46], [3.57, 0.029, 13.897], [5.339, 1.428, 12.606], [4.359, 2.795, 14.486], [3.874, 7.12, 11.234], [6.019, 4.172, 6.545], [0.948, 5.666, 8.495], [7.931, 9.428, 10.278], [6.406, 9.924, 9.84], [9.992, 1.498, 7.644], [8.018, 7.81, 9.802], [1.41, 1.772, 5.746], [3.862, 4.126, 10.032], [2.364, 9.515, 6.271], [7.235, 5.285, 6.4], [5.068, 7.184, 12.331], [2.48, 3.387, 10.491], [0.718, 7.782, 9.868], [9.46, 3.578, 11.229], [6.626, 3.969, 11.152], [4.112, 3.984, 8.462], [5.928, 7.349, 8.41], [10.37, 1.303, 6.062], [6.878, 5.457, 10.414], [8.198, 9.611, 11.85], [1.483, 3.366, 7.754], [6.862, 1.999, 14.769], [4.015, 0.012, 11.008], [9.009, 3.354, 16.222], [3.79, 5.655, 10.541], [8.346, 4.826, 5.283], [10.416, 1.397, 17.937], [3.372, 5.407, 21.906], [10.371, 0.156, 21.903], [8.484, 9.245, 19.293], [6.871, 7.934, 21.716], [5.297, 9.309, 19.57], [8.642, 3.948, 19.569], [3.355, 8.215, 19.536], [5.082, 6.776, 20.099], [1.65, 1.749, 19.961], [0.366, 9.127, 17.809], [10.372, 3.933, 23.292], [1.615, 9.512, 19.856], [8.62, 2.639, 23.663], [1.442, 6.912, 19.921], [1.621, 1.27, 22.186], [5.053, 5.4, 14.165], [5.121, 7.892, 23.671], [3.372, 3.931, 23.289], [3.482, 1.597, 18.057], [5.123, 1.268, 22.186], [2.175, 0.353, 16.067], [5.24, 3.95, 19.835], [8.557, 1.538, 20.129], [3.37, 2.68, 21.702], [6.831, 8.304, 16.218], [5.182, 1.472, 20.042], [1.625, 5.079, 23.722], [3.371, 0.153, 21.9], [8.621, 6.525, 22.203], [1.621, 2.639, 23.656], [5.406, 7.852, 14.856], [3.52, 2.825, 19.665], [8.622, 10.336, 23.72], [10.372, 5.409, 21.91], [6.969, 8.033, 19.64], [10.37, 9.188, 23.298], [3.484, 4.674, 15.074], [3.317, 6.928, 18.017], [5.122, 2.638, 23.658], [10.364, 2.684, 21.705], [8.208, 1.532, 16.122], [5.122, 5.078, 23.721], [10.297, 8.412, 19.686], [10.362, 7.936, 21.717], [8.619, 7.893, 23.678], [0.602, 6.319, 16.997], [6.87, 2.682, 21.703], [6.79, 4.574, 18.004], [8.621, 1.272, 22.188], [6.972, 2.898, 19.471], [5.124, 6.52, 22.199], [6.873, 3.931, 23.291], [8.726, 6.814, 19.932], [3.349, 9.561, 17.946], [7.43, 6.78, 13.708], [5.116, 0.351, 18.287], [3.372, 9.187, 23.295], [6.874, 5.407, 21.908], [1.623, 10.334, 23.717], [10.209, 2.639, 19.538], [5.12, 10.334, 23.718], [1.619, 7.892, 23.67], [8.623, 5.08, 23.724], [5.0, 5.456, 18.44], [1.628, 0.368, 18.204], [6.872, 9.186, 23.297], [0.39, 4.328, 18.613], [1.622, 6.522, 22.2], [6.872, 0.154, 21.903], [3.369, 7.932, 21.714], [8.568, 7.285, 16.667], [9.122, 6.27, 13.188], [9.717, 8.719, 16.511], [3.51, 9.031, 15.804], [8.318, 9.803, 15.896], [0.34, 8.242, 15.072], [8.926, 5.206, 17.79], [5.2, 3.42, 10.627], [6.238, 7.323, 17.835], [1.684, 5.695, 18.473], [6.83, 1.543, 17.808], [1.89, 3.212, 14.879], [3.037, 4.612, 19.072], [2.515, 1.611, 12.299], [10.235, 5.687, 14.604], [2.336, 6.423, 15.002], [10.177, 7.478, 12.352], [9.6, 1.239, 14.53], [2.822, 1.583, 14.889], [10.25, 3.319, 14.411], [9.737, 9.803, 13.301]]}, "structure_after_r2SCAN": {"cell_angstrom": [10.5, 10.5, 29.0], "elements": "O Si Si Si O O O Si O O O Si Si O Si O Si Si Si O Si O O Si O O O Si Si O O O O O Si O O Si O O Si O O O O Si O O Si O O O O Si O Si O O O Si Si O O Si O O O O O O O O O O O O O O O Hf O O O Hf O O O Hf O O Hf O Hf O O O O Hf O O O Hf O O Hf O O Hf Hf Hf O O O Hf O Hf O O O O O Hf Hf Hf Hf O O O Hf Hf O O Hf O O O Hf Hf Hf O Hf O O O Ga Ga Y O O Y O O Ga O O O O O O O O Ga Y Y", "tags": "00111100000110111001000110100110001110100111110011010100111110001101111012212111111212121221211121122221122121122121221212122111122212221121222111111111111111111111", "positions_angstrom": [[3.377, 3.662, 5.954], [4.443, 4.417, 6.937], [7.175, 6.58, 9.159], [3.96, 0.778, 12.401], [6.53, 3.836, 12.781], [2.387, 7.529, 11.796], [4.053, 10.207, 8.402], [3.452, 9.07, 7.399], [10.32, 10.194, 5.767], [0.429, 7.787, 7.05], [9.6, 4.135, 7.265], [5.748, 6.892, 13.575], [4.812, 9.764, 9.801], [0.727, 4.237, 5.31], [5.887, 2.601, 13.685], [0.831, 9.715, 11.827], [0.911, 8.167, 11.397], [1.226, 7.245, 8.399], [0.24, 4.218, 8.384], [0.173, 2.717, 11.916], [5.361, 7.169, 6.882], [0.87, 9.965, 8.222], [9.397, 2.346, 5.276], [0.779, 6.896, 15.171], [0.894, 1.37, 9.924], [4.699, 8.564, 6.495], [7.956, 3.08, 10.815], [9.644, 3.925, 5.678], [10.428, 0.563, 8.897], [4.323, 8.269, 10.084], [9.084, 10.364, 9.498], [4.219, 6.012, 6.815], [7.773, 5.666, 7.909], [6.551, 6.678, 5.89], [1.566, 2.255, 11.084], [4.17, 4.959, 16.571], [10.132, 3.966, 9.818], [0.819, 9.331, 6.722], [5.531, 10.078, 16.353], [2.749, 7.837, 8.237], [1.814, 3.294, 6.156], [9.268, 4.693, 12.377], [3.621, 0.126, 13.853], [5.389, 1.517, 12.576], [4.444, 2.904, 14.472], [3.849, 7.211, 11.169], [6.019, 4.172, 6.545], [0.948, 5.666, 8.495], [7.932, 9.444, 10.264], [6.423, 9.941, 9.794], [9.992, 1.498, 7.644], [8.024, 7.83, 9.789], [1.41, 1.772, 5.746], [3.854, 4.187, 10.027], [2.364, 9.515, 6.271], [7.235, 5.285, 6.4], [5.075, 7.393, 12.211], [2.452, 3.473, 10.467], [0.686, 7.811, 9.826], [9.44, 3.612, 11.199], [6.626, 4.01, 11.155], [4.112, 3.984, 8.462], [5.928, 7.349, 8.41], [10.37, 1.303, 6.062], [6.895, 5.49, 10.414], [8.177, 9.657, 11.833], [1.483, 3.366, 7.754], [6.972, 2.054, 14.708], [4.08, 0.07, 10.988], [9.008, 3.638, 15.996], [3.782, 5.722, 10.52], [8.346, 4.826, 5.283], [10.263, 1.715, 17.614], [3.343, 5.881, 21.598], [10.342, 0.63, 21.595], [8.479, 9.648, 18.822], [6.842, 8.408, 21.408], [5.33, 9.757, 19.278], [8.635, 4.377, 19.242], [3.368, 8.64, 19.258], [5.021, 7.234, 19.791], [1.612, 2.197, 19.621], [0.409, 9.471, 17.509], [10.343, 4.407, 22.984], [1.546, 9.955, 19.599], [8.591, 3.113, 23.355], [1.443, 7.345, 19.592], [1.592, 1.744, 21.878], [5.002, 5.525, 13.89], [5.091, 8.366, 23.364], [3.343, 4.406, 22.981], [3.454, 2.059, 17.7], [5.094, 1.743, 21.878], [2.075, 0.543, 15.873], [5.21, 4.399, 19.526], [8.519, 1.965, 19.826], [3.341, 3.154, 21.395], [6.843, 8.609, 15.94], [5.117, 1.932, 19.728], [1.596, 5.553, 23.415], [3.342, 0.628, 21.592], [8.592, 6.999, 21.895], [1.592, 3.113, 23.349], [5.346, 7.97, 14.754], [3.482, 3.283, 19.329], [8.593, 10.81, 23.412], [10.343, 5.883, 21.602], [6.978, 8.483, 19.339], [10.341, 9.663, 22.991], [3.482, 4.815, 14.871], [3.398, 7.488, 17.598], [5.092, 3.112, 23.35], [10.335, 3.158, 21.397], [8.411, 1.738, 16.071], [5.093, 5.552, 23.414], [10.279, 8.818, 19.38], [10.333, 8.41, 21.409], [8.59, 8.367, 23.37], [0.61, 6.76, 16.785], [6.841, 3.156, 21.396], [6.769, 4.941, 17.681], [8.592, 1.746, 21.881], [6.94, 3.337, 19.167], [5.094, 6.995, 21.892], [6.844, 4.405, 22.983], [8.703, 7.294, 19.717], [3.34, 10.053, 17.799], [7.386, 6.924, 13.612], [5.11, 0.793, 17.992], [3.342, 9.661, 22.987], [6.844, 5.881, 21.6], [1.594, 10.808, 23.409], [10.16, 3.032, 19.24], [5.091, 10.808, 23.41], [1.59, 8.367, 23.362], [8.594, 5.554, 23.416], [5.018, 5.899, 18.137], [1.579, 0.755, 17.924], [6.842, 9.661, 22.99], [0.394, 4.642, 18.233], [1.592, 6.996, 21.892], [6.843, 0.628, 21.595], [3.34, 8.406, 21.407], [8.569, 7.554, 16.387], [9.058, 6.395, 13.074], [9.76, 8.939, 16.261], [3.479, 9.141, 15.795], [8.386, 10.033, 15.586], [0.377, 8.466, 14.803], [8.898, 5.482, 17.35], [5.181, 3.492, 10.653], [6.29, 7.659, 17.587], [1.611, 6.06, 18.213], [6.852, 1.902, 17.584], [1.952, 3.362, 14.7], [3.028, 5.128, 18.821], [2.557, 1.676, 12.234], [10.165, 5.882, 14.523], [2.293, 6.518, 14.76], [10.162, 7.536, 12.249], [9.716, 1.479, 14.423], [2.887, 1.733, 14.786], [10.329, 3.525, 14.259], [9.751, 10.036, 13.228]]}, "run_times": ["melt and quench of 2 cells with the learned potential PET-MAD, 64 runs (164 atoms): 1,965 to 5,488 s each on 4 vCPUs (AMD EPYC, Intel Xeon).", "r²SCAN relaxation, 127 runs (164 atoms): 103 to 983 s each on 16 vCPUs (AMD EPYC, Intel Xeon).", "HSE06 single point, 4 runs (164 atoms): 441 to 606 s each on 16 vCPUs (AMD EPYC)."]}